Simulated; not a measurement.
{"formula": "Sc3CrO6", "space_group": "R-3", "property": "the electronic and static permittivities, Born charges and optical vibrations at Γ", "method": {"name": "the dielectric response, starting from the crystal as relaxed in revPBE", "program": "our DFT code", "run_in": "revPBE", "as_run": ["Our DFT code calculated the response to a field and the vibrations at Γ by perturbation theory in revPBE, for the relaxed crystal, in its magnetic order and averaged over that order's domains."], "by_quantity": ["birefringence: revPBE, of the electrons alone, at long wavelengths; in size", "refractive index: revPBE, of the electrons alone, at long wavelengths"], "in_general": "Perturbation theory gives the electronic permittivity and, except in most magnets, the Born charges. Where it can't take the ground state's functional, another stands in. Harmonic vibrations give the ions' part. Against measurements, r²SCAN's electronic permittivity was typically 5% off (HSE06's 2%), at worst 31% high or 66% low, and the top frequency 3%. Across 120 crystals, r²SCAN's static permittivity was typically 4% off below 20, and 21% above. Our DFT code gives the electrons' response and force constants. A repeat uses VASP. Our own scripts take slopes where runs give only forces or Berry phases, impose symmetry and sum rules, find the modes, and apply Gonze and Lee's formulas."}, "notes": ["Our DFT code calculated the response to a field and the vibrations at Γ by perturbation theory in revPBE, for the relaxed crystal, in its magnetic order and averaged over that order's domains."], "values": {"electronic_permittivity": 5.03, "static_permittivity": 16.0, "refractive_index": 2.243, "birefringence": 0.022, "lowest_optical_vibration_at_Γ_in_cm⁻¹": 158, "highest_vibration_at_Γ_without_the_longitudinal_shift_in_cm⁻¹": 647, "highest_vibration_at_Γ_with_the_longitudinal_shift_in_cm⁻¹": 681}, "structure": {"cell": {"a": 8.876, "c": 10.352}, "sites": [["Sc", "18f", 0.0428, 0.267, 0.2052], ["Cr", "3a", 0, 0, 0], ["Cr", "3b", 0, 0, 0.5], ["O", "18f", 0.0253, 0.2091, 0.401], ["O", "18f", 0.0272, 0.1864, 0.8782]], "relaxed_in": "revPBE", "starting_structure": "a calculated one from the Alexandria database"}, "notes_on_the_results": {"notes": ["Electronic permittivity ε∞, with the ions held: 5.06 in the plane of a and b and 4.97 along c, with a mean of 5.03. Well below the gap and above the vibrations, the mean gives a refractive index of 2.243, and the birefringence is 0.022, with the lower index for a field along c.", "Born charges in e, as means over directions: Sc +3.82, Cr1 +2.99 (principal values +2.60, +2.60 and +3.76), Cr2 +3.10 (principal values +2.26, +3.52 and +3.52), O1 −2.41 (principal values −3.16, −2.11 and −1.97), O2 −2.43 (principal values −3.12, −2.49 and −1.67).", "Static permittivity, with the ions free and the cell held: 16.5 in the plane of a and b and 15.2 along c, with a mean of 16.0. Of the 11.0 that the ions add to the mean, 2.16 comes from the vibration at 284 cm⁻¹ (kinetic energy 46% O, 30% Sc and 24% Cr), 2.02 from that at 369 cm⁻¹ (59% O, 28% Cr and 14% Sc) and 1.24 from that at 369 cm⁻¹ (69% O and 22% Cr). The lowest vibration that adds 0.1 or more is at 223 cm⁻¹ (65% Sc, 18% O and 17% Cr), and adds 0.19. The polar vibrations' mean frequency, weighted by what each adds and taken over inverse squares, is 340 cm⁻¹.", "Optical vibrations at Γ, without the longitudinal shift, run from 158 to 647 cm⁻¹, and number 57. The lowest one's kinetic energy is 60% Sc, 26% O and 14% Cr, and the highest one's 98% O. With the field that a long polar wave brings, the highest frequency in any direction is 681 cm⁻¹, and that vibration's kinetic energy is 72% O and 21% Sc."]}, "run_times": {"this_calculation": ["Our DFT code, revPBE DFPT Γ-point phonons, permittivity and Born charges with their ground state (40 atoms, 50 k-points, 144-point k-mesh for the field's response in a reduced basis, spin-polarised): 91 min on 32 vCPUs (AMD EPYC)."]}}